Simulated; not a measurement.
{"property": "core-level binding energies and their shifts (XPS)", "surface": "GaN(0001), with OH on three in four of the top Ga atoms and H₂O on the rest", "species": "SiMe3(NMe2) ((dimethylamino)trimethylsilane), after a reaction on the surface. It has become C5H16NSi (with H from the slab, with no bond to the surface). Within the slab 1 O–H bond opened.", "structure_from": "r²SCAN+rVV10 in our DFT code relaxed it, after a search with a learned potential. That search was for the whole adsorbate and met this product on the way, so other products may lie lower, and the barrier to it wasn't calculated. In that functional it lies at -0.91 eV from the clean slab and the free adsorbate.", "series": ["Core levels of the products of the adsorption of trimethylsilyl compounds, Me3SiX, on GaN(0001), with OH on three in four of the top Ga atoms and H₂O on the rest, changing the group X", "Core levels of the products of the adsorption of SiMe3(NMe2) on hydroxylated (0001) faces of semiconductors, changing the compound", "Core levels of the products of the adsorption of SiMe3(NMe2) on GaN(0001), changing how the surface is ended"], "slab": "The slab was cut from the bulk crystal, with 4 bilayers, and H on three in four of the back's N atoms, which fills its bands. The lowest 2 bilayers and those H are held. The top's arrangement is the lowest in DFT of several that annealing with the learned potential PET-MAD-S proposed. Here its cell has 49 N, 48 Ga, 39 H, 12 O, Si and 5 C in all, on 1.05 nm², which makes 0.95 of the added species per nm². The slab is undoped, so the field of the crystal's spontaneous polarisation isn't screened by carriers. The clean face is metastable, as a rearranged form of a slab of 132 atoms lies about 0.3 eV lower in r²SCAN+rVV10.", "definition": "A binding energy is the energy that takes one electron out of that atom's core shell, with the other electrons relaxed and the nuclei held, as in the main line of an X-ray photoelectron spectrum (XPS). It counts from the clean face's vacuum level, with the substrate's own lines held where they are on the clean face, as spectra are aligned in practice. A measured spectrum counts from the sample's Fermi level, and so lies several eV lower, so it's the distances between the lines here, the substrate's included, that compare with one. A shift is this line less the other, so that a positive one is a higher binding energy. Its initial-state part is the change in the depth of the shell's Kohn–Sham level without a hole, and its final-state part is the rest, which is negative where the hole is better screened. Satellites, multiplets and vibrations are left out.", "method": "Plane-wave PAW DFT in VASP 6.6.1, in r²SCAN, HSE06 and PBEsol, all on that one structure, with a cutoff of 450 eV, real-space projectors, Gaussian smearing of 0.05 eV, a shifted 2×2 mesh, and the Coulomb kernel cut off across the vacuum. The PAW files are N_GW, Ga_d, H, O, Si_GW and C. Each energy is the difference of two self-consistent total energies, with and without the hole (ΔSCF). The hole is spherical and has no spin, and the rest of the core is frozen. The runs have no spin. The electron leaves the slab. Our own classical correction turns the thin slab, with a hole in every cell, into a thick solid with one hole. It treats the hole as a charge in a layered dielectric (after Komsa and Pasquarello, Phys. Rev. Lett. 110, 095505, 2013), whose permittivity is the slab's own answer to a field in r²SCAN. With a hole the bands' fillings are held, with few or no empty bands, so VASP's warnings of too few bands and of their order are expected. The energy is minimised until a step gains under 3 meV, or for at most 16 steps (twice, if those still gain over 30), in PBEsol from the ground state's orbitals, and then in each other functional from the last one's. That aims at the state which grows out of the ground state, though where the hole pulls an empty level down, electrons can drift into it. HSE06 took one point of that mesh, plus r²SCAN's change from there to the whole mesh. Charges are Bader's, from critic2, and count the hole's own. They're only a rough guide to a shift, since a hole makes its atom's basin swell, and the border between two atoms of one element moves easily. So a species' gain of Bader electrons overstates what the hole draws from the slab, most of all where its atom is bonded to the surface. A bond here is a distance within about 0.4 Å of the sum of two covalent radii. For H that is 0.3 Å, so a line's fragment may be named without an H that bridges to the surface.", "scale": "The calculation gives only differences, so each functional is made to match one measured line of each element, which no shift depends on: Si 2p3/2 at 107.1 eV in SiH4 gas (our estimate from the 107.3 eV that Ozaki et al., 2016 give for Si 2p, which we take for the doublet's centre); N 1s at 405.52 eV in NH3 gas (as given by Jana and Herbert, 2023); C 1s at 290.84 eV in CH4 gas (as given by Wang and Chong, 2025); O 1s at 539.9 eV in H2O gas (as given by Ozaki et al., 2016); Ga 2p3/2 at 1116.4 eV from the Fermi level in gallium (as given by the X-Ray Data Booklet), with HSE06 made to match r²SCAN on GaMe3 gas instead. ", "known_errors": "Our lab check was on OH, water and small molecules on oxides, half of them on TiO₂. r²SCAN missed 14 measured shifts between two lines of one element in one sample by 0.30 eV on average, or 11% of their mean size (HSE06 by 0.31 eV and PBEsol by 0.29 eV), and by 1.1 at most, and had the right sign in 14 of the 14 of 0.2 eV or more. It missed 4 distances between lines of unlike elements by 0.34 eV on average, or 0.16% (HSE06 by 0.26 eV and PBEsol by 0.53 eV), and by 0.5 at most. That met our own marks. It had no case like this one, with such a species on this sort of substrate, so these values' errors may be larger. The scale of Ga is set in a metallic crystal, and carries over to other materials less well. On such scales r²SCAN's binding energies of gases were off from measurements by -0.1 to +0.1 eV for Sn, -1.2 to -0.3 eV for Ti, -1.1 to -0.3 eV for Cr, +0.3 to +0.4 eV for Fe and +0.2 to +0.9 eV for Co (at most 0.3%), and no other element was tested. A distance between such a line and another element's has that error too, and shifts between like compounds should be surer. On the molecules by which we chose the PAW files, r²SCAN's shifts differed on average from those of all-electron PySCF, whose whole core relaxes, by 0.18 eV for Si (7%; 6 molecules; 0.11 eV in the final-state part alone), 0.04 eV for N (1%; 8 molecules; 0.02 eV in the final-state part alone), 0.05 eV for C (1%; 10 molecules; 0.03 eV in the final-state part alone), 0.03 eV for O (2%; 8 molecules; 0.05 eV in the final-state part alone) and 0.04 eV for Ga (2%; 4 molecules; 0.29 eV in the final-state part alone). In tests on a few insulators and semiconductors, a line moved by 0.03 eV on average and 0.16 at most with the holes twice as far apart, at the same coverage (21 holes, in PBEsol); by 0.03 eV on average and 0.10 at most with a thicker slab (9 holes, in PBEsol); by 0.01 eV on average and 0.08 at most with a finer k-mesh (15 holes, in PBEsol); by 0.03 eV on average and 0.13 at most with a cutoff of 600 eV and exact projectors (9 holes, in r²SCAN). Between our thin slabs of one compound, the distance of the substrate's own lines from each other varies by up to about 0.4 eV (0.7 in SrTiO₃). No shift of a surface species from a free molecule was checked against measurements, and such a one also has the error of the face's vacuum level. The lines are for this coverage, and include the field of the species in the other cells. In three PBEsol tests outside metals, a quarter of the coverage moved a line by 0.14 to 0.37 eV, or 14 to 27% of the species' change to the vacuum level. A line also depends on its structure: bonds 0.02 Å shorter moved one molecule's Hf 4f by 0.22 eV.", "substrate": {"about": "Its own lines are of a hole on one atom near the clean slab's middle, which is only 6 Å under its outermost atoms, moved by their initial-state shifts to the mean of that element's atoms there.", "doubt": "This polar slab has a field of its own, which tilted the inner levels by about 0.12 eV a bilayer in a PBEsol test of one ending. That lowers the top's lines against the substrate's own by roughly 0.2 eV, which isn't taken out, and can be most of a shift.", "binding_energy_eV": {"Ga 2p3/2": {"r²SCAN": 1122.23, "HSE06": 1122.35, "PBEsol": 1122.02}, "N 1s": {"r²SCAN": 402.21, "HSE06": 402.36, "PBEsol": 402.37}}, "standard_deviation_of_those_atoms'_levels_in_r²SCAN_eV": {"Ga": 0.08, "N": 0.02}, "electronic_permittivity_in_the_slab's_middle_in_r²SCAN": 5.4, "change_of_the_vacuum_level_from_the_clean_face's_in_r²SCAN_eV": -1.55}, "lines": [{"line": "Si 2p3/2", "atom": "Si1", "which_is": "Si in C5H16NSi (which has no bond to the surface), bonded to 3 C and N", "atoms_like_it_with_itself": 1, "bond_lengths_ang": {"C": [1.85, 1.85, 1.87], "N": [1.85]}, "height_over_the_clean_face's_outermost_heavy_atom_ang": 3.4, "binding_energy_eV": {"r²SCAN": 106.99, "HSE06": 107.08, "PBEsol": 106.9}, "shifts": [{"from": "free SiMe3(NMe2)'s Si bonded to N and 3 C", "eV": {"r²SCAN": 1.14, "HSE06": 1.2, "PBEsol": 1.04}, "initial-state_part_in_r²SCAN_eV": 2.04, "final-state_part_in_r²SCAN_eV": -0.9}], "in_r²SCAN": {"bader_charge_without_and_with_the_hole_e": [2.84, 1.98], "species'_gain_of_bader_electrons_with_the_hole": 0.08, "correction_for_the_hole's_images_already_included_eV": 3.99}}, {"line": "N 1s", "atom": "N2", "which_is": "N in C5H16NSi (which has no bond to the surface), bonded to H, 2 C and Si", "atoms_like_it_with_itself": 1, "bond_lengths_ang": {"H": [1.08], "C": [1.49, 1.49], "Si": [1.85]}, "hydrogen_bonds": ["donated to O, 1.58 Å from the H"], "height_over_the_clean_face's_outermost_heavy_atom_ang": 2.4, "binding_energy_eV": {"r²SCAN": 406.22, "HSE06": 406.37, "PBEsol": 406.22}, "shifts": [{"from": "the substrate's own line", "eV": {"r²SCAN": 4.01, "HSE06": 4.0, "PBEsol": 3.85}, "initial-state_part_in_r²SCAN_eV": 2.31, "final-state_part_in_r²SCAN_eV": 1.7}, {"from": "free SiMe3(NMe2)'s N bonded to 2 C and Si", "eV": {"r²SCAN": 2.49, "HSE06": 2.6, "PBEsol": 2.33}, "initial-state_part_in_r²SCAN_eV": 3.53, "final-state_part_in_r²SCAN_eV": -1.04}], "in_r²SCAN": {"bader_charge_without_and_with_the_hole_e": [-1.45, -1.32], "species'_gain_of_bader_electrons_with_the_hole": 0.11, "correction_for_the_hole's_images_already_included_eV": 3.84}}, {"line": "C 1s", "atom": "C3", "which_is": "C in C5H16NSi (which has no bond to the surface), bonded to 3 H and N", "atoms_like_it_with_itself": 2, "bond_lengths_ang": {"H": [1.09, 1.09, 1.09], "N": [1.49]}, "height_over_the_clean_face's_outermost_heavy_atom_ang": 2.6, "binding_energy_eV": {"r²SCAN": 291.63, "HSE06": 291.73, "PBEsol": 291.51}, "shifts": [{"from": "free SiMe3(NMe2)'s C bonded to 3 H and N", "eV": {"r²SCAN": 0.47, "HSE06": 0.55, "PBEsol": 0.37}, "initial-state_part_in_r²SCAN_eV": 1.57, "final-state_part_in_r²SCAN_eV": -1.1}], "in_r²SCAN": {"bader_charge_without_and_with_the_hole_e": [0.24, -0.81], "species'_gain_of_bader_electrons_with_the_hole": 0.1, "range_of_the_like_atoms'_initial-state_shifts_from_this_one_eV": [0.0, 0.09], "correction_for_the_hole's_images_already_included_eV": 3.84}}, {"line": "C 1s", "atom": "C4", "which_is": "C in C5H16NSi (which has no bond to the surface), bonded to 3 H and Si", "atoms_like_it_with_itself": 2, "bond_lengths_ang": {"H": [1.09, 1.09, 1.09], "Si": [1.85]}, "height_over_the_clean_face's_outermost_heavy_atom_ang": 2.9, "binding_energy_eV": {"r²SCAN": 290.0, "HSE06": 290.08, "PBEsol": 289.97}, "shifts": [{"from": "free SiMe3(NMe2)'s C bonded to 3 H and Si", "eV": {"r²SCAN": 0.32, "HSE06": 0.38, "PBEsol": 0.23}, "initial-state_part_in_r²SCAN_eV": 1.32, "final-state_part_in_r²SCAN_eV": -1.0}], "in_r²SCAN": {"bader_charge_without_and_with_the_hole_e": [-0.82, -1.45], "species'_gain_of_bader_electrons_with_the_hole": 0.07, "range_of_the_like_atoms'_initial-state_shifts_from_this_one_eV": [0.0, 0.06], "correction_for_the_hole's_images_already_included_eV": 3.92}}, {"line": "C 1s", "atom": "C5", "which_is": "C in C5H16NSi (which has no bond to the surface), bonded to 3 H and Si", "atoms_like_it_with_itself": 1, "bond_lengths_ang": {"H": [1.09, 1.09, 1.09], "Si": [1.87]}, "height_over_the_clean_face's_outermost_heavy_atom_ang": 5.1, "binding_energy_eV": {"r²SCAN": 290.75, "HSE06": 290.83, "PBEsol": 290.71}, "shifts": [{"from": "free SiMe3(NMe2)'s C bonded to 3 H and Si", "eV": {"r²SCAN": 1.07, "HSE06": 1.14, "PBEsol": 0.97}, "initial-state_part_in_r²SCAN_eV": 1.86, "final-state_part_in_r²SCAN_eV": -0.79}], "in_r²SCAN": {"bader_charge_without_and_with_the_hole_e": [-0.74, -1.38], "species'_gain_of_bader_electrons_with_the_hole": 0.07, "correction_for_the_hole's_images_already_included_eV": 4.21}}, {"line": "O 1s", "atom": "O6", "which_is": "surface O bonded to H and Ga", "atoms_like_it_with_itself": 1, "bond_lengths_ang": {"H": [0.98], "Ga": [1.84]}, "hydrogen_bonds": ["donated to O, 1.82 Å from the H", "accepted from N, 1.58 Å from the H"], "height_over_the_clean_face's_outermost_heavy_atom_ang": 0.0, "binding_energy_eV": {"r²SCAN": 535.97, "HSE06": 535.97, "PBEsol": 535.94}, "in_r²SCAN": {"bader_charge_without_and_with_the_hole_e": [-1.31, -0.81], "correction_for_the_hole's_images_already_included_eV": 3.41}}], "agreement_of_the_functionals": {"shifts_whose_sign_they_agree_on": 6, "shifts_whose_sign_they_disagree_on": 0, "their_mean_span": "0.18 eV, or 12% of the shifts' mean size"}, "clean_face's_top_atoms'_binding_energies_in_r²SCAN_eV": ["O bonded to 2 H and Ga, 0.0 Å deep: 538.25", "N bonded to 4 Ga, 2.5 Å deep: 402.23", "O bonded to H and Ga, 0.0 Å deep: 536.27"], "structure": {"about": "In Å, with z along the outward normal. The atoms with lines are numbered, and the rest of the species and the slab's nearest atoms follow.", "cell_ang": [[11.006, 0.0, 0.0], [-5.503, 9.531, 0.0], [0.0, 0.0, 28.0]], "atoms": ["Si1 0.00 0.00 0.00", "N2 -1.54 0.11 -1.02", "C3 -2.27 1.38 -0.79", "C4 0.90 -1.54 -0.49", "C5 -0.57 -0.08 1.77", "O6 -0.64 -0.59 -3.38", "H -1.24 0.03 -2.05", "H 1.26 -1.49 -1.52", "H 1.77 -1.65 0.15", "H 0.29 -2.44 -0.39", "C 0.98 1.53 -0.36", "H 1.96 1.44 0.10", "H 0.52 2.44 0.03", "H 1.13 1.63 -1.44", "H -1.17 0.78 2.07", "H 0.31 -0.09 2.42", "H -1.14 -0.98 1.99", "C -2.45 -1.05 -0.85", "H -1.92 -1.96 -1.12", "H -3.29 -0.92 -1.53", "H -2.80 -1.10 0.18", "H -1.61 2.22 -0.97", "H -2.64 1.41 0.23", "H -3.10 1.42 -1.50", "H 0.29 -0.28 -3.27", "Ga -0.89 -0.76 -5.20", "O -3.87 0.76 -3.37", "H 1.41 -3.18 -3.03", "O 1.82 0.69 -3.40", "H -3.82 2.93 -3.11", "O 2.10 -2.61 -3.39", "H -4.68 0.25 -3.18", "H -1.66 3.26 -3.21", "H 2.16 3.18 -3.07", "O -0.83 2.73 -3.40", "O 1.94 6.78 -3.38", "H 2.81 6.23 -3.25", "H 2.63 0.22 -3.13", "H 0.03 3.26 -3.24", "N 0.93 -0.81 -5.87", "O -3.30 3.70 -3.40", "O 1.53 3.84 -3.41", "H 1.16 6.24 -3.13", "N -1.86 0.82 -5.83", "O 4.23 5.60 -3.38", "N -1.82 -2.34 -5.84", "Ga 1.85 0.78 -5.24", "H 4.55 -1.43 -2.99"]}, "run_times": ["the ground state of a slab in VASP, in PBEsol and then r²SCAN, with its answer to a field (154 atoms): 1,275 s on 16 vCPUs (Intel Xeon).", "the ground state of a slab in VASP, in PBEsol and then r²SCAN and then HSE06 (154 atoms): 3,928 s on 16 vCPUs (AMD EPYC).", "a core hole of a slab in VASP, in PBEsol and then r²SCAN, 6 runs (154 atoms): 677 to 998 s each on 16 vCPUs (AMD EPYC, Intel Xeon).", "a core hole of a slab in VASP, in PBEsol and then r²SCAN and then HSE06, 6 runs (154 atoms): 2,128 to 3,406 s each on 16 vCPUs (AMD EPYC, Intel Xeon)."]}